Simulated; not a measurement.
{"formula": "C10H15N3O2", "space_group": "P2/c", "property": "band gap under pressure", "method": {"name": "r²SCAN+rVV10, from cells of slightly less and more volume with the shape and atoms relaxed, at 0 K", "program": "dft", "known_error": "In our tests of r²SCAN on nine mostly stiff crystals without moments, the gap's dE/d ln V was on average 1.0 eV from the measured one and its dE/dP 7 meV per GPa, though a soft crystal's error per GPa can be many times that."}, "notes": ["Its molecules, chains or layers are only weakly bound to one another, so the modulus, and any slope per GPa, is rough."], "caution": "The crystal's structure or ground state is in some doubt; see the notes after the results.", "structure": {"cell": {"a": 4.988, "b": 9.024, "c": 11.368, "beta": 104.26}, "sites": [["C", "2e", 0, 0.0242, 0.25], ["C", "2e", 0, 0.714, 0.25], ["C", "4g", 0.1415, 0.05, 0.6775], ["C", "4g", 0.1439, 0.2057, 0.6736], ["C", "4g", 0.423, 0.1961, 0.5226], ["C", "4g", 0.4585, 0.3056, 0.052], ["H", "2e", 0, 0.1448, 0.25], ["H", "4g", 0.2508, -0.0113, 0.6223], ["H", "4g", 0.2673, 0.3861, 0.5976], ["H", "4g", 0.2784, 0.1209, 0.4628], ["H", "4g", 0.3132, 0.3812, -0.0062], ["H", "4g", 0.3454, 0.2484, 0.1092], ["H", "4g", 0.3775, 0.3699, 0.3884], ["H", "4g", 0.4123, 0.1274, 0.922], ["O", "4g", 0.1045, 0.4878, 0.1776], ["N", "2e", 0, 0.5588, 0.25], ["N", "4g", 0.2803, 0.2741, 0.6006]], "relaxed_in": "r²SCAN+rVV10", "starting_structure": "a measured one from the Crystallography Open Database"}, "values": {"gap_slope_with_pressure_meV_per_GPa": -104, "gap_slope_with_log_volume_eV": 1.27, "least_direct_gap_slope_with_log_volume_eV": 1.27, "hydrostatic_bulk_modulus_GPa": 12.3}, "ground_state": {"method": "r²SCAN+rVV10", "program": "dft", "energy_above_hull_meV_per_atom": 248, "band_gap_eV": 1.61, "magnetic_order": "none"}, "notes_on_the_results": {"notes": ["With 2% less and more volume (steps of 0.02 in ln V), and the shape and atoms relaxed, the pressure changes by +0.27 and −0.22 GPa, which is a bulk modulus of 12.3 GPa. Each 1% of volume changes a by 0.19%, b by 0.47% and c by 0.26%, and the angles too.", "The r²SCAN+rVV10 gap changes by −26 meV when squeezed and by +25 meV when stretched, so dE/d ln V is 1.27 eV and dE/dP is −104.0 meV per GPa.", "The gap stays direct, so the least direct gap has nearly the same slope.", "The remaining notes are on the crystal's structure and ground state.", "Its volume ends 5% smaller than in the measured structure from which it began. The calculation leaves out thermal and zero-point expansion.", "In our tests on crystals of molecules, so narrow a gap in r²SCAN+rVV10 was typically 25 to 40% narrower than HSE06's, which may itself be too narrow."]}, "run_times": {"this_property": ["r²SCAN+rVV10 relaxation in a fixed cell, 9 runs (60 atoms, 90 k-points): from 25 s (1 step) to 90 s (7 steps) on 16 vCPUs (Intel Xeon), summing to 7.2 min.", "r²SCAN+rVV10 single point with band energies, 3 runs (60 atoms, 20 k-points, bands at 28 k-points): 11 to 17 s each on 16 vCPUs (Intel Xeon), summing to 41 s.", "Together these used 2.1 vCPU-hours."]}}